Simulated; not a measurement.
{"formula": "Ca2CoNbO6", "space_group": "P2_1/c", "property": "phonon spectrum", "method": {"name": "harmonic phonons by finite displacements in r²SCAN+U", "program": "The DFT code for the forces and phonopy 4.13 for the interpolation, with our own scripts for the force constants and sums", "known_error": "In our tests of r²SCAN on insulators without moments, the highest optical frequency at Γ, without any longitudinal shift, was typically 1.3% from the measured one (91 crystals) and the entropy at 298 K 1.2% (62), with nine in ten within about 6 and 4%, but one soft polar mode was 30% too low."}, "notes": ["The force constants are from frozen waves at 8 distinct wavevectors, on a superlattice that is at least 10 Å across.", "The LO–TO splitting is from Born charges and ε∞ found by perturbation theory with r²SCAN+U.", "The sums over the modes are given whether or not the crystal survives to each temperature, and leave out anharmonicity and thermal expansion.", "An instability between the calculated wavevectors could be missed, as could a weak one to a uniform strain.", "The Debye temperature is that of a Debye spectrum with the same mean frequency, and can lie far from the usual one, which rests on the sound waves.", "The dispersion's lines are in the reciprocal axes of the conventional cell, and run from Γ up to the wave that doubles the primitive cell. A point with * is interpolated, which is least sure for the lowest branches, and can make a real mode imaginary. At ζ = 0 the longitudinal modes have their shift for that direction.", "Wavevectors q are in the reciprocal axes of the conventional cell.", "The remaining notes are on the crystal's structure and ground state.", "In a compound of low-spin Fe, Co or Ni without moments, the gap in r²SCAN+U can be too wide as well as too narrow."], "structure": {"cell": {"a": 5.351, "b": 5.419, "c": 9.276, "beta": 124.98}, "sites": [["Ca", "4e", 0.2398, 0.0404, 0.7484], ["Co", "2a", 0, 0, 0], ["Nb", "2d", 0.5, 0, 0.5], ["O", "4e", 0.1682, 0.2147, 0.4623], ["O", "4e", 0.2465, 0.7079, 0.461], ["O", "4e", 0.3198, 0.0164, 0.2459]], "relaxed_in": "r²SCAN+U (U = 2.3 eV on Co)", "starting_structure": "a calculated one from the Alexandria database"}, "values": {"has_imaginary_modes": false, "highest_frequency_cm-1": 823, "optical_frequencies_at_gamma_cm-1": [120, 130, 152, 153, 162, 178, 180, 187, 191, 191, 206, 207, 217, 218, 221, 222, 250, 251, 269, 281, 288, 307, 308, 311, 329, 330, 330, 340, 341, 343, 354, 364, 370, 371, 395, 403, 408, 412, 449, 450, 453, 454, 458, 484, 516, 553, 562, 568, 572, 578, 580, 649, 651, 657, 765, 802, 820], "frequencies_at_zone_boundary_cm-1": {"q = (0, 0, 1/2)": [88, 88, 94, 94, 159, 159, 168, 168, 173, 173, 180, 180, 192, 192, 211, 211, 229, 229, 240, 240, 244, 244, 289, 289, 307, 307, 322, 322, 334, 334, 345, 345, 355, 355, 359, 359, 396, 396, 398, 398, 445, 445, 459, 459, 470, 470, 493, 493, 557, 557, 575, 575, 633, 633, 651, 651, 774, 774, 813, 813], "q = (1/2, 0, 0)": [96, 111, 120, 135, 143, 148, 152, 154, 162, 179, 187, 205, 206, 216, 219, 230, 234, 237, 249, 251, 254, 263, 268, 275, 279, 295, 298, 305, 306, 328, 340, 351, 374, 374, 378, 396, 397, 401, 402, 422, 422, 426, 438, 440, 489, 493, 503, 505, 608, 611, 620, 622, 623, 624, 631, 633, 779, 782, 812, 812], "q = (1/2, 1/2, 1/2)": [99, 99, 121, 121, 136, 136, 160, 160, 170, 170, 186, 186, 195, 195, 210, 210, 221, 221, 265, 265, 269, 269, 291, 291, 298, 298, 304, 304, 337, 337, 351, 351, 372, 372, 378, 378, 381, 381, 395, 395, 446, 446, 453, 453, 486, 486, 516, 516, 555, 555, 567, 567, 575, 575, 656, 656, 758, 758, 804, 804], "q = (0, 1/2, 1/2)": [111, 111, 121, 121, 139, 139, 146, 146, 165, 165, 210, 210, 217, 217, 232, 232, 237, 237, 259, 259, 260, 260, 285, 285, 289, 289, 308, 308, 316, 316, 336, 336, 370, 370, 386, 386, 390, 390, 412, 412, 432, 432, 449, 449, 480, 480, 492, 492, 619, 619, 621, 621, 624, 624, 630, 630, 780, 780, 811, 811], "q = (1/2, 0, 1/2)": [114, 114, 119, 119, 145, 145, 152, 152, 174, 174, 187, 187, 212, 212, 221, 221, 233, 233, 239, 239, 249, 249, 275, 275, 288, 288, 311, 311, 333, 333, 338, 338, 362, 362, 396, 396, 399, 399, 413, 413, 429, 429, 434, 434, 497, 497, 505, 505, 574, 574, 610, 610, 622, 622, 642, 642, 773, 773, 811, 811], "q = (0, 1/2, 0)": [117, 117, 123, 123, 136, 136, 158, 158, 173, 173, 190, 190, 198, 198, 225, 225, 233, 233, 247, 247, 257, 257, 294, 294, 297, 297, 312, 312, 326, 326, 347, 347, 367, 367, 377, 377, 382, 382, 416, 416, 439, 439, 440, 440, 482, 482, 499, 499, 573, 573, 620, 620, 624, 624, 639, 639, 772, 772, 809, 809], "q = (1/2, 1/2, 0)": [120, 120, 129, 129, 139, 139, 152, 152, 155, 155, 177, 177, 218, 218, 225, 225, 240, 240, 248, 248, 260, 260, 264, 264, 302, 302, 315, 315, 330, 330, 353, 353, 366, 366, 388, 388, 400, 400, 418, 418, 419, 419, 432, 432, 502, 502, 510, 510, 557, 557, 564, 564, 635, 635, 641, 641, 768, 768, 803, 803]}, "dispersion_cm-1": {"(ζ, 0, 0)": {"ζ = 0": [0, 0, 0, 120, 131, 153, 153, 162, 179, 180, 187, 191, 191, 207, 212, 217, 221, 222, 228, 250, 251, 269, 281, 291, 307, 308, 323, 329, 330, 338, 340, 343, 354, 364, 365, 370, 371, 395, 403, 408, 449, 449, 453, 454, 458, 481, 484, 516, 553, 562, 568, 572, 579, 649, 651, 657, 765, 771, 802, 820], "ζ = 1/4*": [85, 85, 119, 125, 144, 145, 159, 159, 179, 187, 191, 191, 197, 202, 206, 209, 215, 220, 239, 239, 258, 266, 271, 278, 301, 303, 315, 318, 335, 336, 338, 347, 355, 364, 371, 374, 399, 402, 410, 410, 428, 439, 440, 449, 474, 496, 496, 508, 574, 576, 589, 598, 601, 642, 646, 656, 770, 775, 802, 822], "ζ = 1/2": [96, 111, 120, 135, 143, 148, 152, 154, 162, 179, 187, 205, 206, 216, 219, 230, 234, 237, 249, 251, 254, 263, 268, 275, 279, 295, 298, 305, 306, 328, 340, 351, 374, 374, 378, 396, 397, 401, 402, 422, 422, 426, 438, 440, 489, 493, 503, 505, 608, 611, 620, 622, 623, 624, 631, 633, 779, 782, 812, 812]}, "(0, ζ, 0)": {"ζ = 0": [0, 0, 0, 120, 130, 153, 154, 162, 178, 180, 187, 191, 194, 206, 207, 217, 218, 221, 238, 250, 251, 269, 281, 288, 307, 311, 315, 330, 330, 340, 341, 342, 351, 354, 364, 371, 381, 395, 408, 412, 444, 449, 450, 453, 458, 469, 484, 517, 553, 568, 572, 578, 580, 649, 651, 657, 765, 766, 802, 820], "ζ = 1/4*": [71, 72, 110, 126, 130, 144, 157, 169, 173, 177, 183, 187, 201, 208, 214, 218, 219, 222, 239, 247, 255, 262, 279, 292, 306, 311, 317, 327, 328, 335, 343, 350, 350, 359, 365, 376, 378, 403, 411, 420, 428, 436, 451, 454, 463, 474, 494, 512, 570, 576, 585, 589, 593, 644, 646, 656, 767, 768, 801, 821], "ζ = 1/2": [117, 117, 123, 123, 136, 136, 158, 158, 173, 173, 190, 190, 198, 198, 225, 225, 233, 233, 247, 247, 257, 257, 294, 294, 297, 297, 312, 312, 326, 326, 347, 347, 367, 367, 377, 377, 382, 382, 416, 416, 439, 439, 440, 440, 482, 482, 499, 499, 573, 573, 620, 620, 624, 624, 639, 639, 772, 772, 809, 809]}, "(0, 0, ζ)": {"ζ = 0": [0, 0, 0, 120, 130, 153, 153, 162, 180, 184, 187, 191, 191, 207, 216, 217, 221, 222, 223, 250, 251, 269, 281, 295, 307, 308, 311, 329, 330, 340, 341, 343, 353, 364, 367, 370, 371, 395, 403, 412, 449, 450, 453, 454, 458, 465, 484, 516, 553, 562, 568, 572, 580, 649, 651, 657, 765, 776, 802, 820], "ζ = 1/4*": [48, 51, 92, 113, 121, 156, 157, 164, 174, 180, 187, 191, 199, 202, 212, 216, 221, 228, 230, 244, 245, 271, 273, 285, 305, 313, 316, 331, 334, 339, 340, 344, 354, 359, 360, 365, 382, 395, 402, 406, 447, 447, 457, 458, 459, 475, 480, 509, 554, 560, 571, 579, 594, 650, 650, 654, 768, 775, 804, 820], "ζ = 1/2": [88, 88, 94, 94, 159, 159, 168, 168, 173, 173, 180, 180, 192, 192, 211, 211, 229, 229, 240, 240, 244, 244, 289, 289, 307, 307, 322, 322, 334, 334, 345, 345, 355, 355, 359, 359, 396, 396, 398, 398, 445, 445, 459, 459, 470, 470, 493, 493, 557, 557, 575, 575, 633, 633, 651, 651, 774, 774, 813, 813]}}, "density_of_states": {"bin_width_cm-1": 50, "percent_of_modes": [0, 1, 8, 11, 12, 9, 10, 10, 10, 5, 2, 6, 6, 1, 0, 3, 3]}, "mean_frequency_cm-1": 368, "mean_frequency_by_element_cm-1": {"Ca": 208, "Co": 333, "Nb": 263, "O": 444}, "debye_temperature_of_the_mean_frequency_K": 705, "widest_gap_cm-1": 98, "branch_groups": [{"branches": 48, "range_cm-1": [0, 517], "kinetic_energy_percent": {"O": 51, "Ca": 25, "Co": 12, "Nb": 12}}, {"branches": 8, "range_cm-1": [553, 660], "kinetic_energy_percent": {"O": 96}}, {"branches": 2, "range_cm-1": [758, 782], "kinetic_energy_percent": {"O": 92}}, {"branches": 2, "range_cm-1": [800, 823], "kinetic_energy_percent": {"O": 98}}], "zero_point_energy_meV_per_atom": 68.4, "vibrational_free_energy_meV_per_atom": {"50 K": 68, "100 K": 67, "200 K": 60, "298 K": 45, "600 K": -35, "1000 K": -197}, "vibrational_entropy_J_per_K_mol_atoms": {"50 K": 0.6, "100 K": 3.3, "200 K": 10.8, "298 K": 17.6, "600 K": 32.5, "1000 K": 44.7}, "isochoric_heat_capacity_J_per_K_mol_atoms": {"50 K": 1.8, "100 K": 6.9, "200 K": 14.8, "298 K": 19.0, "600 K": 23.1, "1000 K": 24.2}, "isochoric_specific_heat_at_298_K_J_per_g_K": 0.578, "mean_on_site_force_constant_N_per_m": {"Ca": 118, "Co": 438, "Nb": 487, "O": 218}, "rms_displacement_along_one_axis_at_298_K_Å": {"Ca": 0.081, "Co": 0.049, "Nb": 0.053, "O": 0.074}, "rms_displacement_along_one_axis_at_0_K_Å": {"Ca": 0.048, "Co": 0.032, "Nb": 0.03, "O": 0.054}, "rms_displacement_by_axis_at_298_K_Å": {"Ca": {"a": 0.08, "b": 0.082, "c": 0.08}, "Co": {"a": 0.049, "b": 0.049, "c": 0.049}, "Nb": {"a": 0.053, "b": 0.053, "c": 0.053}, "O": {"a": 0.073, "b": 0.075, "c": 0.074}}}, "ground_state": {"method": "r²SCAN+U", "program": "dft", "energy_above_hull_meV_per_atom": 20, "magnetic_order": "none"}, "notes_on_the_results": {"notes": ["The optical frequencies at Γ are without the shift of the longitudinal modes, which takes none above the highest.", "The zone's boundary is listed only where a wave doubles the cell. The softest mode there has 34% of its kinetic energy on Nb, 27% on Ca, 25% on O and 14% on Co, and moves the atoms mostly along a."]}, "run_times": {"this_property": ["r²SCAN+U single point (20 atoms, 128 k-points): 42 s on 4 vCPUs (Intel Xeon).", "r²SCAN+U single point, 144 runs: from 10 s (20 atoms, 128 k-points) to 2.2 min (40 atoms, 64 k-points) on 16 vCPUs, summing to 1.8 h.", "r²SCAN+U DFPT permittivity and Born charges with their ground state (20 atoms, 72 k-points, further k-points of its own for the field's response): 49 s on 16 vCPUs (Intel Xeon).", "phonopy, phonon spectrum and thermal properties from given force constants (20 atoms): 14 s on 4 vCPUs (Intel Xeon).", "phonopy, phonon density of states from given force constants (20 atoms): 5 s on 4 vCPUs (Intel Xeon).", "phonopy, phonon dispersion from given force constants (20 atoms): 2 s on 4 vCPUs (Intel Xeon).", "Together these used 28 vCPU-hours."]}}